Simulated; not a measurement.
{"formula": "NaSbH2Cl8", "space_group": "C2/m", "property": "effective masses", "method": {"name": "r²SCAN+rVV10 without spin–orbit coupling or phonons, as the bare bands' conductivity masses, averaged over each edge's carriers at 300 K", "program": "The DFT code and BoltzTraP2 26.3.1"}, "notes": ["A carrier's mass is the harmonic mean over directions.", "The distance to the next band is the least at one k-point, among the states within 0.1 eV of the edge.", "The remaining notes are on the crystal's structure and ground state.", "The gap of a halide in r²SCAN+rVV10 is typically 25 to 35% too narrow, by our tests."], "caution": "Some of these results are doubtful; see the notes after them.", "structure": {"cell": {"a": 9.911, "b": 7.491, "c": 7.718, "beta": 91.93}, "sites": [["Na", "2a", 0, 0, 0], ["Sb", "2c", 0, 0, 0.5], ["H", "4i", 0.2806, 0, 0.8133], ["Cl", "4i", 0.2396, 0, 0.5081], ["Cl", "4i", 0.2872, 0, 0.9818], ["Cl", "8j", 0.0019, 0.2278, 0.7193]], "relaxed_in": "r²SCAN+rVV10", "starting_structure": "a calculated one from the Alexandria database"}, "values": {"electron_mass_mₑ": 3.7, "electron_masses_by_direction_mₑ": {"along b": 2.2, "along c": 4.3, "normal to the bc plane": 8.4}, "electron_density_of_states_mass_mₑ": 3.6, "effective_density_of_conduction_states_at_300_K_per_cm3": 1.7e+20, "conduction_bottom_at": "Γ", "distance_to_the_next_conduction_band_eV": 3.49, "hole_mass_mₑ": 6.1, "hole_masses_by_direction_mₑ": {"along b": 4.3, "along [101]": 6.9, "at 15° from [10−1]": 8.7}, "hole_density_of_states_mass_mₑ": 5.8, "effective_density_of_valence_states_at_300_K_per_cm3": 3.5e+20, "valence_top_at": "Γ", "distance_to_the_next_valence_band_eV": 0.04}, "ground_state": {"method": "r²SCAN+rVV10", "program": "dft", "energy_above_hull_meV_per_atom": 5, "magnetic_order": "none"}, "notes_on_the_results": {"notes": ["The remaining notes are on the crystal's structure and ground state.", "The crystal's relaxation began in space group P-1 with 12 atoms in the primitive cell, and ended within 0.03 Å of the higher symmetry of space group C2/m."], "on_the_method": {"known_error": "We have no test on bands as narrow as its electrons' and holes', whose masses depend strongly on the functional, and whose real carriers often hop as small polarons."}}, "run_times": {"this_property": ["r²SCAN+rVV10 single point with band energies, 5 runs (12 atoms, 36 k-points): from 9 s (bands at 131 k-points) to 24 s (bands at 320 k-points) on 16 vCPUs (Intel Xeon), summing to 71 s.", "r²SCAN+rVV10 single point with band energies (12 atoms, 36 k-points, bands at 1 k-point): 9 s on 4 vCPUs (Intel Xeon).", "BoltzTraP2, band interpolation and Boltzmann transport (12 atoms, 6 bands, 502 irreducible k-points): 10 s on 4 vCPUs (AMD EPYC).", "Together these used 20 vCPU-minutes."]}}